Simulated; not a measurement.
{"formula": "RuPtGaAl", "space_group": "Pmmm", "property": "electric field gradients and quadrupole couplings", "method": {"name": "r²SCAN", "program": "dft", "known_error": "These runs use's own PAW data, which differ from the ground state's."}, "notes": ["The gradients are for atoms at rest. Vzz is the tensor's principal value of largest size. A coupling is the size of eQVzz/h, for the isotope's tabulated quadrupole moment Q (Stone, IAEA, INDC(NDS)-0833, 2021).", "Spin–orbit coupling is left out, which can move the gradients at and beside Pt. In our tests it moved some heavy elements' by next to nothing, and Bi's in Bi₂Se₃ by over half.", "We haven't compared a gradient at Pt with measurement, so the known error doesn't cover it."], "caution": "Some of these results are doubtful; see the notes after them.", "values": {"sites": {"Ru": {"Vzz_1e21_V_per_m2": 2.8, "asymmetry": 0.08, "isotope": "101Ru", "quadrupole_coupling_size_MHz": 31.2, "highest_NQR_line_MHz": 9.35}, "Pt": {"Vzz_1e21_V_per_m2": 19.3, "asymmetry": 0.28, "Vzz_axis": "along a"}, "Ga": {"Vzz_1e21_V_per_m2": 3.34, "asymmetry": 0.9, "isotope": "69Ga", "quadrupole_coupling_size_MHz": 13.8, "highest_NQR_line_MHz": 7.8}, "Al": {"Vzz_1e21_V_per_m2": 0.94, "asymmetry": 0.16, "isotope": "27Al", "quadrupole_coupling_size_MHz": 3.34, "highest_NQR_line_MHz": 0.998}}}, "structure": {"cell": {"a": 3.15, "b": 4.16, "c": 4.207}, "sites": [["Ru", "1a", 0, 0, 0], ["Pt", "1g", 0, 0.5, 0.5], ["Ga", "1f", 0.5, 0.5, 0], ["Al", "1d", 0.5, 0, 0.5]], "relaxed_in": "r²SCAN", "starting_structure": "a calculated one from the Alexandria database"}, "ground_state": {"method": "r²SCAN", "program": "dft", "energy_above_hull_meV_per_atom": 17, "magnetic_order": "none"}, "notes_on_the_results": {"notes": ["By Löwdin's projections in the DFT code, Pt's d orbitals hold 9.02 electrons, and dxy + dx²−y² − (dxz + dyz)/2 − dz² is −0.09, with z along the axis of Vzz. These counts move charge from anions to cations, so they compare only between sites with like neighbours, and to about 0.03 electron. A positive imbalance makes Vzz more positive, but uneven p orbitals, which aren't counted, often outweigh it.", "The gradient at Pt is what is left of large parts that cancel.", "At Ru, Ga and Al, a coarser mesh of k-points may change the gradient by up to a quarter, or by 0.04 × 10²¹ V/m² where it is small.", "Where the asymmetry is near 1, Vzz's sign and axis say little."]}, "run_times": {"this_property": ["r²SCAN single point with electric field gradients (4 atoms, 18,050 k-points): 2.3 min on 4 vCPUs (Intel Xeon).", "r²SCAN single point with electric field gradients on a coarser k-mesh as a check (4 atoms, 7,056 k-points): 61 s on 4 vCPUs (Intel Xeon).", "r²SCAN single point (4 atoms, 3,630 k-points): 24 s on 4 vCPUs (AMD EPYC).", "Together these used 15 vCPU-minutes."]}}